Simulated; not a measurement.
{"series": "Core levels after adsorption of the methylaluminium chlorides on α-cristobalite SiO₂(101) with 4.9 Si–CH₃ per nm²", "what_changes": "the number of Cl", "about": "These values are gathered from the members' own records, and the series may have further members that aren't given here. A pair of members is compared in the methods that have both. The methods disagree on it if two put it in opposite orders, each by more than any stated margin, and it's otherwise too close to tell if one is within that margin. Signs are counted likewise. A percentage is null where the mean size is within the margin. Agreement between methods doesn't show that they're right.", "quantities": [{"quantity": "Al 2p3/2 binding energy from the clean face's vacuum level, in eV", "methods_and_checks": ["Plane-wave PAW DFT in VASP 6.6.1, as the difference of total energies with and without a core hole, corrected on a surface for the hole's periodic images. Each functional takes the same structure, which r²SCAN+rVV10 in our DFT code relaxed, mostly from a learned potential's proposal. Each element's binding energies are tied to one measured line, so the functionals' agreement on their size shows little, and it's their changes between members that test them. The runs have a frozen core, and on our test molecules r²SCAN's 2p shifts of Al, Si, P and S were on average 6 to 7% larger than all-electron PySCF's, by up to 0.6 eV, and some metals' were off by as large a share or more. A small shift whose initial- and final-state parts nearly cancel can be off by a larger one. A member with unlike atoms of an element gives the sort that its note names. Unless the quantity names an element, that atom can be of another element from one member to the next, as the one that binds comes first. Outside metals each face has its own zero, its vacuum level, so a change of binding energy between faces includes that of their potentials, and spectra wouldn't show it as it stands. Members can differ in their site and coverage, and their own records have the known errors."], "members": [{"member": "AlMe2Cl", "note": "2p3/2 of Al in AlMe2Cl, bonded to 2 C and Cl, and to O of the surface; its sort is unchecked against measurements", "r²SCAN": 78.44, "HSE06": 78.39, "PBEsol": 78.29}, {"member": "AlCl3", "note": "2p3/2 of Al in AlCl3, bonded to 3 Cl, and to O of the surface; its sort is unchecked against measurements", "r²SCAN": 80.23, "HSE06": 80.18, "PBEsol": 79.94}], "agreement": {"margin": 0.1, "all methods": {"on_each_member's_sign": {"agree": 2, "disagree": 0}, "on_each_pair's_order": {"agree": 1, "disagree": 0}}, "HSE06 against r²SCAN": {"on_each_member's_sign": {"agree": 2, "disagree": 0}, "on_each_pair's_order": {"agree": 1, "disagree": 0}, "mean_difference": -0.05, "mean_absolute_difference_as_percent_of_the_mean_size": 0.1, "mean_absolute_difference_in_changes_between_members_as_percent_of_their_mean_size": 0.0}, "PBEsol against r²SCAN": {"on_each_member's_sign": {"agree": 2, "disagree": 0}, "on_each_pair's_order": {"agree": 1, "disagree": 0}, "mean_difference": -0.22, "mean_absolute_difference_as_percent_of_the_mean_size": 0.3, "mean_absolute_difference_in_changes_between_members_as_percent_of_their_mean_size": 7.8}}}, {"quantity": "shift of the named atom's line from the free molecule's, in eV", "methods_and_checks": ["Plane-wave PAW DFT in VASP 6.6.1, as the difference of total energies with and without a core hole, corrected on a surface for the hole's periodic images. Each functional takes the same structure, which r²SCAN+rVV10 in our DFT code relaxed, mostly from a learned potential's proposal. Each element's binding energies are tied to one measured line, so the functionals' agreement on their size shows little, and it's their changes between members that test them. The runs have a frozen core, and on our test molecules r²SCAN's 2p shifts of Al, Si, P and S were on average 6 to 7% larger than all-electron PySCF's, by up to 0.6 eV, and some metals' were off by as large a share or more. A small shift whose initial- and final-state parts nearly cancel can be off by a larger one. A member with unlike atoms of an element gives the sort that its note names. Unless the quantity names an element, that atom can be of another element from one member to the next, as the one that binds comes first. Outside metals each face has its own zero, its vacuum level, so a change of binding energy between faces includes that of their potentials, and spectra wouldn't show it as it stands. Members can differ in their site and coverage, and their own records have the known errors."], "members": [{"member": "AlMe2Cl", "note": "2p3/2 of Al in AlMe2Cl, bonded to 2 C and Cl, and to O of the surface; counted from free AlMe2Cl's Al bonded to 2 C and Cl; its sort is unchecked against measurements", "r²SCAN": -2.01, "HSE06": -2.05, "PBEsol": -2.07}, {"member": "AlCl3", "note": "2p3/2 of Al in AlCl3, bonded to 3 Cl, and to O of the surface; counted from free AlCl3's Al bonded to 3 Cl; its sort is unchecked against measurements", "r²SCAN": -2.41, "HSE06": -2.46, "PBEsol": -2.46}], "agreement": {"margin": 0.1, "all methods": {"on_each_member's_sign": {"agree": 2, "disagree": 0}, "on_each_pair's_order": {"agree": 1, "disagree": 0}}, "HSE06 against r²SCAN": {"on_each_member's_sign": {"agree": 2, "disagree": 0}, "on_each_pair's_order": {"agree": 1, "disagree": 0}, "mean_difference": -0.045, "mean_absolute_difference_as_percent_of_the_mean_size": 2.0, "mean_absolute_difference_in_changes_between_members_as_percent_of_their_mean_size": 2.5}, "PBEsol against r²SCAN": {"on_each_member's_sign": {"agree": 2, "disagree": 0}, "on_each_pair's_order": {"agree": 1, "disagree": 0}, "mean_difference": -0.055, "mean_absolute_difference_as_percent_of_the_mean_size": 2.5, "mean_absolute_difference_in_changes_between_members_as_percent_of_their_mean_size": 2.5}}}, {"quantity": "Cl 2p3/2 binding energy from the clean face's vacuum level, in eV", "methods_and_checks": ["Plane-wave PAW DFT in VASP 6.6.1, as the difference of total energies with and without a core hole, corrected on a surface for the hole's periodic images. Each functional takes the same structure, which r²SCAN+rVV10 in our DFT code relaxed, mostly from a learned potential's proposal. Each element's binding energies are tied to one measured line, so the functionals' agreement on their size shows little, and it's their changes between members that test them. The runs have a frozen core, and on our test molecules r²SCAN's 2p shifts of Al, Si, P and S were on average 6 to 7% larger than all-electron PySCF's, by up to 0.6 eV, and some metals' were off by as large a share or more. A small shift whose initial- and final-state parts nearly cancel can be off by a larger one. A member with unlike atoms of an element gives the sort that its note names. Unless the quantity names an element, that atom can be of another element from one member to the next, as the one that binds comes first. Outside metals each face has its own zero, its vacuum level, so a change of binding energy between faces includes that of their potentials, and spectra wouldn't show it as it stands. Members can differ in their site and coverage, and their own records have the known errors."], "members": [{"member": "AlMe2Cl", "note": "2p3/2 of Cl in AlMe2Cl, bonded to Al; its sort is unchecked against measurements", "r²SCAN": 203.31, "HSE06": 203.26, "PBEsol": 203.32}, {"member": "AlCl3", "note": "2p3/2 of Cl in AlCl3, bonded to Al; its sort is unchecked against measurements", "r²SCAN": 203.96, "HSE06": 203.93, "PBEsol": 203.95}], "agreement": {"margin": 0.1, "all methods": {"on_each_member's_sign": {"agree": 2, "disagree": 0}, "on_each_pair's_order": {"agree": 1, "disagree": 0}}, "HSE06 against r²SCAN": {"on_each_member's_sign": {"agree": 2, "disagree": 0}, "on_each_pair's_order": {"agree": 1, "disagree": 0}, "mean_difference": -0.04, "mean_absolute_difference_as_percent_of_the_mean_size": 0.0, "mean_absolute_difference_in_changes_between_members_as_percent_of_their_mean_size": 3.1}, "PBEsol against r²SCAN": {"on_each_member's_sign": {"agree": 2, "disagree": 0}, "on_each_pair's_order": {"agree": 1, "disagree": 0}, "mean_difference": 0.0, "mean_absolute_difference_as_percent_of_the_mean_size": 0.0, "mean_absolute_difference_in_changes_between_members_as_percent_of_their_mean_size": 3.1}}}, {"quantity": "shift from the substrate's own line, of a surface atom that the species has changed, in eV", "methods_and_checks": ["Plane-wave PAW DFT in VASP 6.6.1, as the difference of total energies with and without a core hole, corrected on a surface for the hole's periodic images. Each functional takes the same structure, which r²SCAN+rVV10 in our DFT code relaxed, mostly from a learned potential's proposal. Each element's binding energies are tied to one measured line, so the functionals' agreement on their size shows little, and it's their changes between members that test them. The runs have a frozen core, and on our test molecules r²SCAN's 2p shifts of Al, Si, P and S were on average 6 to 7% larger than all-electron PySCF's, by up to 0.6 eV, and some metals' were off by as large a share or more. A small shift whose initial- and final-state parts nearly cancel can be off by a larger one. A member with unlike atoms of an element gives the sort that its note names. Unless the quantity names an element, that atom can be of another element from one member to the next, as the one that binds comes first. Outside metals each face has its own zero, its vacuum level, so a change of binding energy between faces includes that of their potentials, and spectra wouldn't show it as it stands. Members can differ in their site and coverage, and their own records have the known errors."], "members": [{"member": "AlMe2Cl", "note": "1s of surface O bonded to 2 Si, and to Al of the species; its sort is unchecked against measurements", "r²SCAN": 1.03, "HSE06": 1.04, "PBEsol": 0.98}, {"member": "AlCl3", "note": "1s of surface O bonded to 2 Si, and to Al of the species; its sort is unchecked against measurements", "r²SCAN": 1.5, "HSE06": 1.52, "PBEsol": 1.43}], "agreement": {"margin": 0.1, "all methods": {"on_each_member's_sign": {"agree": 2, "disagree": 0}, "on_each_pair's_order": {"agree": 1, "disagree": 0}}, "HSE06 against r²SCAN": {"on_each_member's_sign": {"agree": 2, "disagree": 0}, "on_each_pair's_order": {"agree": 1, "disagree": 0}, "mean_difference": 0.015, "mean_absolute_difference_as_percent_of_the_mean_size": 1.2, "mean_absolute_difference_in_changes_between_members_as_percent_of_their_mean_size": 2.1}, "PBEsol against r²SCAN": {"on_each_member's_sign": {"agree": 2, "disagree": 0}, "on_each_pair's_order": {"agree": 1, "disagree": 0}, "mean_difference": -0.06, "mean_absolute_difference_as_percent_of_the_mean_size": 4.7, "mean_absolute_difference_in_changes_between_members_as_percent_of_their_mean_size": 4.3}}}]}